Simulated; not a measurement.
{"formula": "Sr2Cu4InGa3", "space_group": "P-4m2", "property": "optical response and colour of a metal", "method": {"name": "r²SCAN", "program": "dft", "known_error": "In our tests on 21 metals, its reflectance near 633 nm missed the measured one by 4 percentage points in the median, but by 19 to 28 in copper, TiN and AuAl₂, and in an earlier test by 38 in VN."}, "notes": ["The spectrum is that of independent particles, without local fields or spin–orbit coupling. The free electrons' damping isn't calculated, but taken as 0.1 eV. The transitions between bands are smeared by 0.1 eV, and their lifetimes, which would smooth peaks and dips, are left out.", "A reflectance is a flat surface's at normal incidence, and the colour is that of its mirror reflection in daylight. They and ε are means over polarisations. The film is free-standing and has that mean ε, and the sunlight is AM1.5G. The sphere is far smaller than the wavelength, and a value for a range is a mean over photon energy.", "r²SCAN puts the filled d bands of Cu too high, so any transitions from them begin too low, in a true metal by some tenths of an eV.", "The lowest plasmon is taken as the first energy at which ε₁ rises through zero with an ε₂ under 2, or under 5 if that zero is sharp. The strongest peak of energy loss can lie far higher. Over 8 eV ε₁ often grazes zero, so the plasmon can be many eV wide, and another zero could have counted. Its energy hasn't been tested against measurement."], "structure": {"cell": {"a": 4.347, "c": 10.354}, "sites": [["Sr", "2g", 0, 0.5, 0.2401], ["Cu", "1a", 0, 0, 0], ["Cu", "1b", 0.5, 0.5, 0], ["Cu", "2g", 0, 0.5, 0.6438], ["In", "1c", 0.5, 0.5, 0.5], ["Ga", "1d", 0, 0, 0.5], ["Ga", "2g", 0, 0.5, 0.8877]], "relaxed_in": "r²SCAN", "starting_structure": "a calculated one from the Alexandria database"}, "values": {"unscreened_plasma_energy_of_free_electrons_eV": 5.2, "least_unscreened_plasma_energy_over_polarisations_eV": 3.67, "polarisation_of_plasmon_and_onset": "across c", "lowest_plasmon_eV": 12.12, "interband_onset_eV": null, "reflectance_percent": {"450 nm": 64, "550 nm": 71, "633 nm": 72, "650 nm": 72}, "permittivity_at_633_nm": {"ε1": -15, "ε2": 15}, "interband_ε2": {"0.5 eV": 78, "0.75 eV": 37, "1 eV": 32, "1.25 eV": 27, "1.5 eV": 24, "2 eV": 14, "3 eV": 5.2, "5 eV": 5.3}, "plasmonic_quality_−ε1/ε2_at_633_nm": 0.98, "colour_CIELAB": {"L*": 87, "a*": 0, "b*": 7, "C*": 7}, "sunlight_absorbed_by_an_opaque_piece_percent": 29, "daylight_through_a_10_nm_film_percent": 33, "width_of_hyperbolic_range_eV": 0.0, "absorption_of_a_small_sphere_in_water_um2_per_um3": {"400 to 700 nm": 29, "700 to 1350 nm": 4.3}, "mean_interband_ε2_from_800_to_2500_nm": 35}, "ground_state": {"method": "r²SCAN", "program": "dft", "energy_above_hull_meV_per_atom": 67, "magnetic_order": "none"}, "notes_on_the_results": {"notes": ["The free electrons' plasma energy is 5.20 eV (5.8 across c and 3.7 along c). The plasmon is given for light polarised across c, where the crystal conducts best. With the transitions between bands, the lowest plasmon lies at 12.12 eV, where that polarisation's ε₁ rises through zero and ε₂, with the free electrons' part, is 0.64.", "Up to 8 eV, the mean ε₂ of the transitions between bands has a local peak of 8.1 at 4.5 eV. For light polarised across c, the ε₂ of the transitions between bands is already over 1 at 0.3 eV, the lowest energy that is looked at, so no onset is given. A clear window, in which it stays under 1 just above the plasmon, is looked for only where the plasmon lies under 5 eV.", "Between 0.5 and 5 eV, a small sphere of it in water absorbs with its most prominent peak at 2.90 eV, where its cross-section for each volume is 62 μm² per μm³ and ε is −3.0 + 3.1i for the polarisation that absorbs most. By 5 eV that cross-section has risen further, to 103. The sphere's plasmon needs ε₁ near −3.5 and a small ε₂.", "From 3.23 eV to 4.51 eV, ε₁ is negative for one polarisation and positive for another. But to count as hyperbolic it has to be larger in size than ε₂ in both, and no such range is 0.05 eV wide. Within that stretch it comes nearest at 3.40 eV, where ε is −2.1 + 5.9i across c and 1.3 + 4.7i along c."]}, "run_times": {"this_property": ["r²SCAN single point with independent-particle optics (10 atoms, 294 k-points, 147-point k-mesh for the optics, 145 bands, k·p interpolation between the k-points): 1.8 min on 4 vCPUs (AMD EPYC)."]}}